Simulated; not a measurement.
{"reaction": "Zr(OiPr)4 → ZrH(OiPr)3 + Me2CO", "what": "β-Hydride elimination from OiPr in tetraisopropoxozirconium, in the gas", "ligands": {"OiPr": "isopropoxo"}, "about": "Each species is calculated as one uncharged molecule in vacuum, in its lowest form found, whatever its form in a real solid, liquid or vapour. Molecules are chosen to fill series, and some have never been made.", "series": ["β-Hydride elimination from OiPr in M(OiPr)4, in the gas", "β-Hydride elimination from X in ZrX4, in the gas", "β-Hydride elimination from OiPr in Zr(OiPr)3Z, in the gas", "β-Hydride elimination from OiPr in Zr(OiPr)Z3, in the gas"], "method": {"program": "The DFT code, in Gaussian basis sets, with all electrons and scalar relativity (X2C).", "structures": "Shapes, conformers and spins were searched with the learned potential OrbMol-v2. The lowest few of each spin were then relaxed in PBE0-D3(BJ), which also gave the harmonic vibrations. That used x2c-TZVPPall on C and H, and the energies' basis on other atoms.", "energies": "Single points on those structures, each with a search for lower electronic states, in x2c-TZVPPall (quadruple zeta from K on) with added diffuse functions, and with no counterpoise correction. Open shells are unrestricted, and so is a singlet where that lowers it. Each species has the spin that is lowest in ωB97M-V, which is the main method. ωB97M(2) is a double hybrid.", "thermal_terms": "An ideal gas at 1 bar, of rigid rotors with PBE0-D3(BJ)'s unscaled harmonic vibrations. The entropy of modes under about 100 cm⁻¹ is damped by Grimme's formula. Only one conformer counts, so entropies and free energies of floppy molecules are rough. All the methods share these terms, and the spin–orbit shift.", "charges_and_bond_orders": "Intrinsic charges and spin populations come from the DFT code's own form of intrinsic atomic orbitals, and bond orders are Wiberg–Mayer indices in similar orbitals.", "spin_orbit_coupling": "Its shift is that of self-consistent two-component PBE0, in a triple-zeta basis with spin–orbit core potentials on heavy atoms. A light degenerate radical has its first-order lowering instead, and a free F, Cl or Br atom has its hydride's shift plus that lowering (an atom's from the DFT code's built-in PBE atom)."}, "check_against_measurements": "This kind of step is unchecked, as the check had no such case. On 16 measured enthalpies of reductive elimination (of H2, CH4, SiH4 or a halogen, mostly from groups 13 and 14), ωB97M-V is off by a mean of 11 kJ/mol (3.7%), and passes the marks that were set beforehand.", "check_of_the_search": "Of 139 random reactions that were searched again, with 2.5 times the effort and other random starts, 0 of 263 species and 2 of 32 saddles came out over 4 kJ/mol lower. The largest fall in a barrier was 41 kJ/mol (13%). The reaction enthalpies moved by a mean of 0.1 kJ/mol (0.04%). That leaves out 1 whose repeat hadn't ended.", "products_less_reactants": {"enthalpy_at_298_K_kJ_per_mol": {"ωB97M-V": 212.3, "PBE0-D3(BJ)": 217.2, "r²SCAN-D4": 214.9, "ωB97M(2)": 216.6}, "agreement": "The 4 values agree on its sign. They span 5 kJ/mol, or 2% of ωB97M-V's.", "its_parts_kJ_per_mol": {"ωB97M-V electronic energy": 232.1, "spin–orbit shift": -0.1, "PBE0-D3(BJ) zero-point energy": -20.0, "heating to 298 K": 0.2}, "PBE0-D3(BJ)_entropy_at_298_K_J_per_mol_K": 160, "ωB97M-V_Gibbs_energy_at_1_bar_kJ_per_mol": {"298 K": 165, "500 K": 130, "700 K": 95}, "D3(BJ)_dispersion's_part_of_PBE0's_value_kJ_per_mol": 10.3}, "barrier": {"path": "One step, in the reactant's spin, in which a hydrogen moves from the ligand's β carbon to the centre, through a four-membered ring. No other mechanism was searched, and one may be faster.", "search": "It's the lowest found in 48 tries with the learned potential OrbMol-v2, refined in ωB97M-V. Only the potential's own saddle, which lies close by, was followed downhill to both sides.", "check_against_measurements": "This reaction counts as unchecked, as the check had too few cases like it. A check on 9 measured activation energies (of β-hydride elimination from alkyls of B, Al and Ga, and of the decay of SiH4, Si2H6 and GeH4) missed its marks, as only 5 gave a saddle in PBE0. With ωB97M-V added for such saddles, 9 of the same cases give one, and ωB97M-V is off by a mean of 10 kJ/mol (6.3%), and most on Si2H6, whose saddle lies under its products. Its changes between like molecules are 83% off, and too few are clear for a verdict.", "notes": ["PBE0-D3(BJ) gave no saddle here that could be followed down to both sides, so for this barrier the structures and vibrations of the saddle and the reactants are ωB97M-V's.", "In enthalpy the saddle lies below the separate products, so parting those takes more than this barrier."], "from_the_separate_reactants_to_the_saddle_without_tunnelling": {"enthalpy_at_298_K_kJ_per_mol": {"ωB97M-V": 178.8, "PBE0-D3(BJ)": 185.3, "r²SCAN-D4": 175.0, "ωB97M(2)": 185.8}, "agreement": "The 4 values agree on its sign. They span 11 kJ/mol, or 6% of ωB97M-V's.", "its_parts_kJ_per_mol": {"ωB97M-V electronic energy": 195.9, "spin–orbit shift": 0.0, "ωB97M-V zero-point energy": -15.6, "heating to 298 K": -1.5}, "ωB97M-V_entropy_at_298_K_J_per_mol_K": -25, "ωB97M-V_Gibbs_energy_at_1_bar_kJ_per_mol": {"298 K": 186, "500 K": 190, "700 K": 193}, "D3(BJ)_dispersion's_part_of_PBE0's_value_kJ_per_mol": -8.1}, "saddle_in_ωB97M-V_with_PBE0's_charges_and_orders": {"imaginary_wavenumber_cm⁻¹": 112, "breaking": [{"bond": "C–H", "length_Å": 2.134, "order": 0.12}, {"bond": "Zr–O", "length_Å": 2.344, "order": 0.27}], "forming": [{"bond": "Zr–H", "length_Å": 1.935, "order": 0.62}], "moving_hydrogen's_intrinsic_charge_e": -0.36, "centre's_intrinsic_charge_e": 1.46, "atoms_Å": "Zr 0.000 0.000 0.000; C -1.304 3.690 -0.737; C -0.895 2.644 -1.762; C -2.070 2.190 -2.613; O -0.332 1.539 -1.107; H -2.066 3.278 -0.073; H -1.709 4.577 -1.225; H -0.447 3.984 -0.132; H -0.128 3.071 -2.418; H -2.495 3.028 -3.167; H -1.753 1.425 -3.321; H -2.846 1.763 -1.974; C 3.296 -2.366 -0.615; C 3.162 -0.867 -0.403; C 3.743 -0.433 0.933; O 1.808 -0.502 -0.475; H 2.878 -2.652 -1.581; H 4.343 -2.671 -0.590; H 2.758 -2.899 0.171; H 3.694 -0.346 -1.208; H 4.807 -0.668 0.992; H 3.619 0.642 1.069; H 3.227 -0.947 1.746; C -0.568 -3.592 -0.786; C -1.005 -2.709 0.345; C -2.427 -2.824 0.806; O -0.169 -2.100 1.028; H -0.504 -4.613 -0.398; H -1.292 -3.580 -1.596; H 0.412 -3.289 -1.144; H -1.380 -1.016 -0.898; H -2.521 -3.771 1.345; H -2.674 -2.009 1.479; H -3.112 -2.843 -0.037; C 0.875 0.312 3.754; C -0.438 0.805 3.164; C -1.626 0.032 3.715; O -0.407 0.687 1.765; H 1.713 0.873 3.340; H 1.011 -0.744 3.512; H 0.883 0.426 4.839; H -0.562 1.867 3.409; H -1.502 -1.031 3.501; H -1.709 0.162 4.794; H -2.550 0.378 3.252"}}, "rates": {"method": "Transition-state theory for this one path, with no tunnelling or recrossing. It's capped where the step or its reverse would outrun the collisions of hard spheres 5 Å across. It's the forward rate alone, in the high-pressure limit, so a small molecule at a reactor's pressure can be far slower, and a surface far faster. The rates aren't checked against measurements, and an error of 10 kJ/mol changes one 8-fold at 300 °C. The methods share their entropies, whose error can be tenfold too, and isn't in the spread.", "200 °C": {"log10_of_the_rate_per_s": {"ωB97M-V": -7.9, "PBE0-D3(BJ)": -8.7, "r²SCAN-D4": -7.5, "ωB97M(2)": -8.7}, "spread_across_methods_in_powers_of_ten": 1.2, "in_ωB97M-V": {"set_by": "the saddle", "ΔH_kJ_per_mol": 179, "log10_of_the_prefactor_of_exp(−ΔH/RT)_per_s": 11.8}}, "300 °C": {"log10_of_the_rate_per_s": {"ωB97M-V": -4.4, "PBE0-D3(BJ)": -5.0, "r²SCAN-D4": -4.0, "ωB97M(2)": -5.0}, "spread_across_methods_in_powers_of_ten": 1.0, "in_ωB97M-V": {"set_by": "the saddle", "ΔH_kJ_per_mol": 179, "log10_of_the_prefactor_of_exp(−ΔH/RT)_per_s": 11.9}}, "400 °C": {"log10_of_the_rate_per_s": {"ωB97M-V": -1.8, "PBE0-D3(BJ)": -2.3, "r²SCAN-D4": -1.5, "ωB97M(2)": -2.4}, "spread_across_methods_in_powers_of_ten": 0.8, "in_ωB97M-V": {"set_by": "the saddle", "ΔH_kJ_per_mol": 179, "log10_of_the_prefactor_of_exp(−ΔH/RT)_per_s": 12.0}}}, "species": [{"species": "Zr(OiPr)4", "name": "tetraisopropoxozirconium", "formula": "C12H28O4Zr", "spin": "singlet", "starts_relaxed": {"by the learned potential": 48, "by DFT, until clearly higher": 2}, "in_PBE0-D3(BJ)": {"bonds_to_the_centre": [{"ligand": "OiPr", "count": 4, "distances_Å": {"Zr–O": 1.925}, "bond_order": 0.96, "relaxed_force_constant_N_per_m": 365, "ligand's_intrinsic_charge_e": -0.4}], "angles_degrees": {"O–Zr–O": [109, 110]}, "centre's_charge_e": {"intrinsic": 1.58, "Bader": 2.64}, "dipole_moment_D": 0.3, "highest_filled_level_eV": -7.37, "orbital_gap_eV": 7.09, "zero_point_energy_kJ_per_mol": 1026.6, "entropy_at_298_K_J_per_mol_K": 734, "strongest_harmonic_infrared_bands_[cm⁻¹,km/mol]": [[561, 245], [1048, 629], [1181, 274], [1203, 1596], [3125, 256]], "atoms_Å": "Zr 0.000 0.000 0.000; C -1.900 3.498 -0.674; C -1.552 2.406 -1.668; C -2.788 1.805 -2.311; O -0.813 1.406 -1.033; H -2.528 3.093 0.123; H -2.440 4.312 -1.161; H -0.994 3.905 -0.222; H -0.922 2.839 -2.457; H -3.352 2.564 -2.856; H -2.509 1.013 -3.007; H -3.437 1.375 -1.545; C 4.011 -0.273 0.479; C 3.213 -0.122 -0.803; C 3.539 1.171 -1.526; O 1.848 -0.177 -0.520; H 3.752 -1.206 0.982; H 5.083 -0.277 0.273; H 3.791 0.555 1.157; H 3.454 -0.964 -1.466; H 4.594 1.208 -1.804; H 2.938 1.264 -2.432; H 3.321 2.026 -0.881; C -2.673 -2.506 -1.709; C -1.609 -2.823 -0.675; C -0.616 -3.854 -1.178; O -0.938 -1.655 -0.312; H -2.209 -2.116 -2.618; H -3.244 -3.400 -1.969; H -3.364 -1.753 -1.327; H -2.102 -3.222 0.223; H -0.115 -3.485 -2.076; H 0.143 -4.053 -0.420; H -1.117 -4.793 -1.421; C -1.173 2.057 3.278; C -0.121 0.969 3.166; C 1.261 1.472 3.538; O -0.106 0.455 1.869; H -2.154 1.669 2.999; H -0.928 2.885 2.608; H -1.230 2.442 4.298; H -0.391 0.151 3.849; H 1.549 2.295 2.879; H 1.283 1.831 4.569; H 1.998 0.674 3.432"}}, {"species": "ZrH(OiPr)3", "name": "hydridotriisopropoxozirconium", "formula": "C9H22O3Zr", "spin": "singlet", "starts_relaxed": {"by the learned potential": 48, "by DFT, until clearly higher": 2}, "in_PBE0-D3(BJ)": {"bonds_to_the_centre": [{"ligand": "H", "count": 1, "distances_Å": {"Zr–H": 1.878}, "bond_order": 0.82, "relaxed_force_constant_N_per_m": 150, "ligand's_intrinsic_charge_e": -0.36}, {"ligand": "OiPr", "count": 3, "distances_Å": {"Zr–O": 1.914}, "bond_order": 1.02, "relaxed_force_constant_N_per_m": 374, "ligand's_intrinsic_charge_e": -0.36}], "angles_degrees": {"H–Zr–O": [107], "O–Zr–O": [112]}, "centre's_charge_e": {"intrinsic": 1.44, "Bader": 2.5}, "dipole_moment_D": 3.29, "highest_filled_level_eV": -7.23, "orbital_gap_eV": 6.93, "zero_point_energy_kJ_per_mol": 787.1, "entropy_at_298_K_J_per_mol_K": 598, "strongest_harmonic_infrared_bands_[cm⁻¹,km/mol]": [[580, 335], [1045, 375], [1178, 391], [1197, 566], [1623, 424]], "atoms_Å": "Zr 0.000 0.000 0.000; H 0.497 1.693 0.645; C -1.646 -2.662 2.486; C -0.188 -2.255 2.390; C 0.698 -3.401 1.942; O -0.051 -1.174 1.511; H -1.778 -3.469 3.209; H -2.005 -3.008 1.513; H -2.259 -1.815 2.796; H 0.148 -1.916 3.378; H 1.736 -3.074 1.864; H 0.648 -4.232 2.648; H 0.376 -3.764 0.962; C -3.722 -1.105 -0.857; C -2.936 0.028 -1.488; C -2.677 -0.206 -2.964; O -1.722 0.199 -0.812; H -4.699 -1.212 -1.333; H -3.180 -2.047 -0.970; H -3.874 -0.920 0.207; H -3.506 0.959 -1.373; H -2.098 0.617 -3.385; H -2.114 -1.132 -3.105; H -3.616 -0.287 -3.515; C 3.008 -2.214 -1.469; C 2.146 -1.196 -2.190; C 1.288 -1.830 -3.267; O 1.334 -0.524 -1.268; H 3.603 -1.730 -0.694; H 3.686 -2.711 -2.166; H 2.380 -2.974 -0.998; H 2.799 -0.447 -2.656; H 1.908 -2.312 -4.025; H 0.667 -1.078 -3.754; H 0.632 -2.587 -2.828"}}, {"species": "Me2CO", "name": "acetone", "formula": "C3H6O", "smiles": "CC(C)=O", "spin": "singlet"}], "run_times": ["search over shapes, conformers and spins, with the learned potential OrbMol-v2, 3 runs (10 to 45 atoms): 17 to 540 s each on 4 vCPUs (AMD EPYC, Intel Xeon).", "PBE0-D3(BJ) relaxations and vibrations, in the DFT code, 2 runs (35 to 45 atoms): 644 to 1,026 s each on 16 vCPUs (AMD EPYC).", "single points in four functionals, with PBE0's charges and bond orders, in the DFT code, 4 runs (35 to 45 atoms): 265 to 390 s each on 16 vCPUs (AMD EPYC, Intel Xeon).", "PBE0-D3(BJ) relaxations and vibrations, in the DFT code (10 atoms): 15 s on 4 vCPUs (AMD EPYC).", "single points in four functionals, with PBE0's charges and bond orders, in the DFT code (10 atoms): 29 s on 4 vCPUs (AMD EPYC).", "PBE0 single points without and with spin–orbit coupling, in the DFT code, 4 runs (35 to 45 atoms): 22 to 58 s each on 16 vCPUs (AMD EPYC).", "PBE0 single points without and with spin–orbit coupling, in the DFT code (10 atoms): 5 s on 4 vCPUs (AMD EPYC).", "search for the saddle point, with the learned potential OrbMol-v2 (45 atoms): 2,329 s on 4 vCPUs (AMD EPYC).", "PBE0-D3(BJ) saddle search and vibrations, in the DFT code (45 atoms): 1,089 s on 16 vCPUs (AMD EPYC).", "ωB97M-V saddle search, relaxations and vibrations, in the DFT code (45 atoms): 80 s on one H200."]}